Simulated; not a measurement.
{"formula": "DyTl3", "space_group": "Pm-3m", "property": "electric field gradients and quadrupole couplings", "method": {"name": "r²SCAN", "program": "our DFT code", "known_error": "In our tests on 74 crystals, 83 quadrupole couplings of various elements lay typically 10% from the measured ones, and within 25% four times in five, though small ones can be far off."}, "notes": ["The gradients are for atoms at rest. Vzz is the tensor's principal value of largest size.", "Spin–orbit coupling is left out, which can move the gradients at and beside Tl. In our tests it moved some heavy elements' by next to nothing, and Bi's in Bi₂Se₃ by over half.", "We haven't compared a gradient at Tl with measurement, so the known error doesn't cover it.", "In our tests on five metals of lanthanides with 4f in the core, each relaxed in both codes, our DFT code's and VASP's gradients at atoms other than the lanthanide and Pt differed by up to a quarter, and small ones and their asymmetries by more.", "The remaining notes are on the crystal's structure and ground state.", "Dy is calculated as trivalent, with its 4f electrons held in the core, so their moment and levels are left out. Its PAW file is pslibrary's, regenerated with an added f projector that was set by agreement with VASP.", "The ground state's values with spin–orbit coupling are our DFT code's without it, plus the changes that VASP finds in r²SCAN, since our DFT code can't add it with our PAW files that hold 4f electrons in the core."], "caution": "The crystal's structure or ground state is in some doubt; see the notes after the results.", "values": {"sites": {"Dy": {"Vzz_1e21_V_per_m2": 0.0}, "Tl": {"Vzz_1e21_V_per_m2": 29.1, "asymmetry": 0.0, "Vzz_axis": "along ⟨100⟩"}}}, "structure": {"cell": {"a": 4.717}, "sites": [["Dy", "1a", 0, 0, 0], ["Tl", "3c", 0, 0.5, 0.5]], "relaxed_in": "r²SCAN", "starting_structure": "a calculated one from the Materials Project"}, "ground_state": {"method": "r²SCAN", "program": "our DFT code", "energy_above_hull_meV_per_atom": 0, "magnetic_order_without_4f_moments": "none"}, "notes_on_the_results": {"notes": ["Among the atoms of Tl, Vzz lies along 3 different directions.", "By Löwdin's projections, Tl's p orbital along the axis of Vzz holds 0.50 electrons, and the two across it 0.69 each on average. These counts move charge from anions to cations, so they compare only between sites with like neighbours, and to about 0.03 electron. In our tests an imbalance of under 0.2 electron followed the gradient poorly.", "The remaining notes are on the crystal's structure and ground state.", "Learned potentials relaxed some other structures of this formula and put them higher, and DFT didn't calculate them, so one may still be lower."]}, "run_times": {"this_property": ["Our DFT code, r²SCAN single point with electric field gradients, 2 runs (4 atoms): 10 s (3,456 k-points) and 18 s (9,826 k-points) on 4 vCPUs (AMD EPYC).", "Our DFT code, r²SCAN single point (4 atoms, 2,048 k-points): 8 s on 4 vCPUs (AMD EPYC).", "Together these used 2.4 vCPU-minutes."]}}